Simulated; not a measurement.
{"formula": "La2Pd8B", "space_group": "Amm2", "property": "Bader charges", "method": {"name": "r²SCAN, with Bader's analysis of the density", "program": "our DFT code", "known_error": "In our tests on over 100 crystals, our DFT code's and VASP's mean charges of an element differed by 0.01 e in the median, and by about 0.3 e at most, in perchlorates, where our DFT code's match a calculation with all the electrons."}, "notes": ["Sites are numbered by element in the order of the structure's list, and are given only where an element's atoms differ by 0.05 e or more.", "A Bader charge is not an oxidation state: in a salt it's usually smaller, and in an alloy it also counts how the atoms share the space.", "Our own script averages the atoms' charges, and gives any maximum of the density on a bond between two like atoms of a non-metal or metalloid to those atoms.", "Electrons between the atoms, as in an electride, count as an atom's unless the density has a maximum there."], "structure": {"cell": {"a": 4.349, "b": 16.891, "c": 5.316}, "sites": [["La", "4d", 0, 0.1223, 0], ["Pd", "2a", 0, 0, 0.4682], ["Pd", "2b", 0.5, 0, 0.883], ["Pd", "4d", 0, 0.197, 0.5001], ["Pd", "4e", 0.5, 0.1024, 0.4815], ["Pd", "4e", 0.5, 0.2467, 0.2371], ["B", "2b", 0.5, 0, 0.2779]], "relaxed_in": "r²SCAN", "starting_structure": "a calculated one, made by putting other elements into a structure from the Materials Project or the Crystallography Open Database and relaxing it with the learned potential PET-OMat"}, "values": {"mean_charges_e": {"La": 1.66, "Pd": -0.44, "B": 0.17}, "charges_of_unlike_sites_e": {"Pd1": -0.33, "Pd2": -0.69, "Pd3": -0.43, "Pd4": -0.41, "Pd5": -0.4}, "mean_basin_volumes_Å3": {"La": 20.4, "Pd": 18.3, "B": 8.5}}, "ground_state": {"method": "r²SCAN", "program": "our DFT code", "energy_above_hull_meV_per_atom": 22, "magnetic_order": "none"}, "run_times": {"this_property": ["Our DFT code, r²SCAN single point with Bader charges (11 atoms, 448 k-points): 69 s on 4 vCPUs (AMD EPYC)."]}}